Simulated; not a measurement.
{"material": "amorphous Ba₀.₆Al₀.₄O₀.₇₃N₀.₃₁ on GaN", "family": "amorphous insulators on GaN and silicon carbide", "design": {"channel": "GaN", "host": "Ba", "guest": "Al", "share": 0.4, "nitrogen": 0.3}, "what": "one periodic stack of amorphous Ba₀.₆Al₀.₄O₀.₇₃N₀.₃₁ and GaN(0001), with two interfaces", "formula": "Al22Ba33Ga120H18N140O45", "method": "Quenched from the melt with the learned potential PET-MAD, and partly relaxed in r²SCAN with the channel's inner planes held. The barriers use this stack's line-up, HSE06 edges for the channel, and dielectric-dependent PBE0 edges for the vibrating glass. The channel is two mirrored halves, whose backs are capped with hydrogen and face each other across a gap.", "check_against_measurements": {"summary": "Barriers for holes were compared with 18 photoemission values from three groups, mostly of simple oxides on GaN. A change of insulator within one group's values was 0.63 eV off, against 1.03 eV for predicting no change, but among the metal oxides alone it was hardly better than predicting no change. Barriers for electrons failed the same check (1.6 eV off, no better than no change), and oxynitrides, the interface's own dipole and the other properties are unchecked.", "properties": {"barrier for holes": {"bar": "missed, with an error in a change of 0.63 eV, where 0.5 was allowed and predicting no change gives 1.03", "least_change_taken_as_resolved": "0.65 eV"}}, "failed": {"barrier for electrons": "an error in a change of 1.63 eV, against a bar of 0.50 and 1.60 for predicting no change"}}, "known_limit": "Against 12 measured cases on GaN and SiC, ten of this method's conduction edges were within about 0.8 eV, as often high as low. MgO's was about 3 eV too low, and that of an oxide of Al and Ti 1.5 eV too high. So a change in the barrier for electrons between insulators was no better than predicting none.", "caveats": ["By our own rule, a cell is partly crystallised if its cations' strongest Bragg peak is over half a perfect crystal's. Glassy ones have 0.15 to 0.4 of it, and some lie between.", "The hybrid's gaps of these glasses can miss those of real films by about 2 eV either way. Silica's is 9.9 eV against a measured 8.9 (Afanas'ev and Stesmans, 2000), and MgO's barriers on GaN are 2.3 eV for holes and 0.1 for electrons, against a measured 1.2 and 2.8 (Supardan and colleagues, 2019)."], "quench_ps": 13.8, "partly_crystallised": false, "strongest_bragg_peak_of_the_cations": 0.209, "barriers_ev": {"electrons": 0.458, "holes": -0.643}, "r2scan_gap_at_one_k_point_ev": 0.738, "largest_force_left_ev_angstrom": 0.485, "structure_from_learned_potential": {"lattice_angstrom": [[9.567, 5.524, 0.0], [-9.567, 5.524, 0.0], [0.0, 0.0, 53.538]], "sites_fractional": [["Ga", 0.004, 0.5056, 0.5277], ["Ga", 0.1711, 0.8362, 0.5155], ["Ga", 0.0077, 0.0086, 0.5229], ["Ga", 0.1682, 0.3343, 0.5257], ["Ga", 0.339, 0.6687, 0.5245], ["Ga", 0.332, 0.1641, 0.5252], ["Ga", 0.5026, 0.5006, 0.5179], ["Ga", 0.6675, 0.8373, 0.5255], ["Ga", 0.4967, 0.9927, 0.5252], ["Ga", 0.6742, 0.3354, 0.5258], ["Ga", 0.8384, 0.6763, 0.5295], ["Ga", 0.8341, 0.1657, 0.5138], ["N", 0.1715, 0.6673, 0.5119], ["N", 0.3398, 0.0028, 0.5107], ["N", 0.1704, 0.1732, 0.5109], ["N", 0.3342, 0.5008, 0.5118], ["N", 0.5013, 0.832, 0.5116], ["N", 0.5042, 0.3325, 0.5128], ["N", 0.6707, 0.6702, 0.5129], ["N", 0.8359, 0.9981, 0.5105], ["N", 0.6629, 0.1626, 0.5121], ["N", 0.8383, 0.5084, 0.5142], ["N", 0.0027, 0.8374, 0.512], ["N", 0.0014, 0.3374, 0.512], ["Ga", 0.1671, 0.6641, 0.475], ["Ga", 0.3363, 0.0026, 0.4745], ["Ga", 0.1673, 0.1679, 0.4755], ["Ga", 0.3321, 0.4999, 0.4751], ["Ga", 0.5002, 0.8331, 0.4757], ["Ga", 0.5004, 0.3315, 0.4755], ["Ga", 0.6695, 0.6689, 0.4758], ["Ga", 0.8333, 0.9967, 0.4742], ["Ga", 0.6628, 0.1661, 0.4749], ["Ga", 0.8347, 0.5022, 0.4773], ["Ga", 0.9974, 0.833, 0.4751], ["Ga", 0.0039, 0.3375, 0.4751], ["N", 0.0, 0.5, 0.4636], ["N", 0.1667, 0.8333, 0.4636], ["N", 0.0, 0.0, 0.4636], ["N", 0.1667, 0.3333, 0.4636], ["N", 0.3333, 0.6667, 0.4636], ["N", 0.3333, 0.1667, 0.4636], ["N", 0.5, 0.5, 0.4636], ["N", 0.6667, 0.8333, 0.4636], ["N", 0.5, 0.0, 0.4636], ["N", 0.6667, 0.3333, 0.4636], ["N", 0.8333, 0.6667, 0.4636], ["N", 0.8333, 0.1667, 0.4636], ["Ga", 0.0, 0.5, 0.427], ["Ga", 0.1667, 0.8333, 0.427], ["Ga", 0.0, 0.0, 0.427], ["Ga", 0.1667, 0.3333, 0.427], ["Ga", 0.3333, 0.6667, 0.427], ["Ga", 0.3333, 0.1667, 0.427], ["Ga", 0.5, 0.5, 0.427], ["Ga", 0.6667, 0.8333, 0.427], ["Ga", 0.5, 0.0, 0.427], ["Ga", 0.6667, 0.3333, 0.427], ["Ga", 0.8333, 0.6667, 0.427], ["Ga", 0.8333, 0.1667, 0.427], ["N", 0.1667, 0.6667, 0.4151], ["N", 0.3333, 1.0, 0.4151], ["N", 0.1667, 0.1667, 0.4151], ["N", 0.3333, 0.5, 0.4151], ["N", 0.5, 0.8333, 0.4151], ["N", 0.5, 0.3333, 0.4151], ["N", 0.6667, 0.6667, 0.4151], ["N", 0.8333, 1.0, 0.4151], ["N", 0.6667, 0.1667, 0.4151], ["N", 0.8333, 0.5, 0.4151], ["N", 0.0, 0.8333, 0.4151], ["N", 1.0, 0.3333, 0.4151], ["Ga", 0.1667, 0.6667, 0.3785], ["Ga", 0.3333, 1.0, 0.3785], ["Ga", 0.1667, 0.1667, 0.3785], ["Ga", 0.3333, 0.5, 0.3785], ["Ga", 0.5, 0.8333, 0.3785], ["Ga", 0.5, 0.3333, 0.3785], ["Ga", 0.6667, 0.6667, 0.3785], ["Ga", 0.8333, 1.0, 0.3785], ["Ga", 0.6667, 0.1667, 0.3785], ["Ga", 0.8333, 0.5, 0.3785], ["Ga", 0.0, 0.8333, 0.3785], ["Ga", 1.0, 0.3333, 0.3785], ["N", 0.0, 0.5, 0.3666], ["N", 0.1667, 0.8333, 0.3666], ["N", 0.0, 0.0, 0.3666], ["N", 0.1667, 0.3333, 0.3666], ["N", 0.3333, 0.6667, 0.3666], ["N", 0.3333, 0.1667, 0.3666], ["N", 0.5, 0.5, 0.3666], ["N", 0.6667, 0.8333, 0.3666], ["N", 0.5, 0.0, 0.3666], ["N", 0.6667, 0.3333, 0.3666], ["N", 0.8333, 0.6667, 0.3666], ["N", 0.8333, 0.1667, 0.3666], ["Ga", 0.0, 0.5, 0.33], ["Ga", 0.1667, 0.8333, 0.33], ["Ga", 0.0, 0.0, 0.33], ["Ga", 0.1667, 0.3333, 0.33], ["Ga", 0.3333, 0.6667, 0.33], ["Ga", 0.3333, 0.1667, 0.33], ["Ga", 0.5, 0.5, 0.33], ["Ga", 0.6667, 0.8333, 0.33], ["Ga", 0.5, 0.0, 0.33], ["Ga", 0.6667, 0.3333, 0.33], ["Ga", 0.8333, 0.6667, 0.33], ["Ga", 0.8333, 0.1667, 0.33], ["N", 0.1667, 0.6667, 0.3181], ["N", 0.3333, 1.0, 0.3181], ["N", 0.1667, 0.1667, 0.3181], ["N", 0.3333, 0.5, 0.3181], ["N", 0.5, 0.8333, 0.3181], ["N", 0.5, 0.3333, 0.3181], ["N", 0.6667, 0.6667, 0.3181], ["N", 0.8333, 1.0, 0.3181], ["N", 0.6667, 0.1667, 0.3181], ["N", 0.8333, 0.5, 0.3181], ["N", 0.0, 0.8333, 0.3181], ["N", 1.0, 0.3333, 0.3181], ["H", 0.3333, 1.0, 0.299], ["H", 0.1667, 0.1667, 0.299], ["H", 0.3333, 0.5, 0.299], ["H", 0.5, 0.8333, 0.299], ["H", 0.6667, 0.6667, 0.299], ["H", 0.6667, 0.1667, 0.299], ["H", 0.8333, 0.5, 0.299], ["H", 0.0, 0.8333, 0.299], ["H", 1.0, 0.3333, 0.299], ["Ga", 0.0045, 0.5005, 0.0011], ["Ga", 0.1629, 0.8283, 0.9969], ["Ga", 0.0016, 0.9994, 0.9996], ["Ga", 0.191, 0.333, 0.0006], ["Ga", 0.3353, 0.6696, 0.9961], ["Ga", 0.3301, 0.1794, 1.0], ["Ga", 0.4792, 0.4755, 0.9982], ["Ga", 0.6653, 0.8276, 0.9983], ["Ga", 0.4959, 0.0132, 0.9971], ["Ga", 0.6692, 0.3391, 0.9994], ["Ga", 0.8293, 0.6632, 0.008], ["Ga", 0.8285, 0.1558, 0.9995], ["N", 0.17, 0.6695, 0.0116], ["N", 0.3249, 0.0021, 0.0102], ["N", 0.1605, 0.1596, 0.0143], ["N", 0.337, 0.5102, 0.0128], ["N", 0.5022, 0.8413, 0.009], ["N", 0.5032, 0.3298, 0.0136], ["N", 0.655, 0.6543, 0.0102], ["N", 0.8309, 0.992, 0.012], ["N", 0.6699, 0.1712, 0.0108], ["N", 0.8378, 0.4995, 0.0132], ["N", 0.9986, 0.8308, 0.0121], ["N", 0.0059, 0.3278, 0.009], ["Ga", 0.1686, 0.6682, 0.0478], ["Ga", 0.3323, 0.0006, 0.0473], ["Ga", 0.1663, 0.1658, 0.0495], ["Ga", 0.334, 0.5024, 0.0485], ["Ga", 0.4994, 0.8345, 0.0467], ["Ga", 0.5003, 0.333, 0.049], ["Ga", 0.6617, 0.665, 0.0485], ["Ga", 0.8333, 0.9988, 0.0482], ["Ga", 0.6664, 0.1667, 0.0477], ["Ga", 0.8335, 0.4973, 0.0497], ["Ga", 0.0033, 0.8359, 0.049], ["Ga", 0.0013, 0.3317, 0.0475], ["N", 0.0, 0.5, 0.0605], ["N", 0.1667, 0.8333, 0.0605], ["N", 0.0, 0.0, 0.0605], ["N", 0.1667, 0.3333, 0.0605], ["N", 0.3333, 0.6667, 0.0605], ["N", 0.3333, 0.1667, 0.0605], ["N", 0.5, 0.5, 0.0605], ["N", 0.6667, 0.8333, 0.0605], ["N", 0.5, 0.0, 0.0605], ["N", 0.6667, 0.3333, 0.0605], ["N", 0.8333, 0.6667, 0.0605], ["N", 0.8333, 0.1667, 0.0605], ["Ga", 0.0, 0.5, 0.097], ["Ga", 0.1667, 0.8333, 0.097], ["Ga", 0.0, 0.0, 0.097], ["Ga", 0.1667, 0.3333, 0.097], ["Ga", 0.3333, 0.6667, 0.097], ["Ga", 0.3333, 0.1667, 0.097], ["Ga", 0.5, 0.5, 0.097], ["Ga", 0.6667, 0.8333, 0.097], ["Ga", 0.5, 0.0, 0.097], ["Ga", 0.6667, 0.3333, 0.097], ["Ga", 0.8333, 0.6667, 0.097], ["Ga", 0.8333, 0.1667, 0.097], ["N", 0.1667, 0.6667, 0.109], ["N", 0.3333, 1.0, 0.109], ["N", 0.1667, 0.1667, 0.109], ["N", 0.3333, 0.5, 0.109], ["N", 0.5, 0.8333, 0.109], ["N", 0.5, 0.3333, 0.109], ["N", 0.6667, 0.6667, 0.109], ["N", 0.8333, 1.0, 0.109], ["N", 0.6667, 0.1667, 0.109], ["N", 0.8333, 0.5, 0.109], ["N", 0.0, 0.8333, 0.109], ["N", 1.0, 0.3333, 0.109], ["Ga", 0.1667, 0.6667, 0.1455], ["Ga", 0.3333, 1.0, 0.1455], ["Ga", 0.1667, 0.1667, 0.1455], ["Ga", 0.3333, 0.5, 0.1455], ["Ga", 0.5, 0.8333, 0.1455], ["Ga", 0.5, 0.3333, 0.1455], ["Ga", 0.6667, 0.6667, 0.1455], ["Ga", 0.8333, 1.0, 0.1455], ["Ga", 0.6667, 0.1667, 0.1455], ["Ga", 0.8333, 0.5, 0.1455], ["Ga", 0.0, 0.8333, 0.1455], ["Ga", 1.0, 0.3333, 0.1455], ["N", 0.0, 0.5, 0.1575], ["N", 0.1667, 0.8333, 0.1575], ["N", 0.0, 0.0, 0.1575], ["N", 0.1667, 0.3333, 0.1575], ["N", 0.3333, 0.6667, 0.1575], ["N", 0.3333, 0.1667, 0.1575], ["N", 0.5, 0.5, 0.1575], ["N", 0.6667, 0.8333, 0.1575], ["N", 0.5, 0.0, 0.1575], ["N", 0.6667, 0.3333, 0.1575], ["N", 0.8333, 0.6667, 0.1575], ["N", 0.8333, 0.1667, 0.1575], ["Ga", 0.0, 0.5, 0.194], ["Ga", 0.1667, 0.8333, 0.194], ["Ga", 0.0, 0.0, 0.194], ["Ga", 0.1667, 0.3333, 0.194], ["Ga", 0.3333, 0.6667, 0.194], ["Ga", 0.3333, 0.1667, 0.194], ["Ga", 0.5, 0.5, 0.194], ["Ga", 0.6667, 0.8333, 0.194], ["Ga", 0.5, 0.0, 0.194], ["Ga", 0.6667, 0.3333, 0.194], ["Ga", 0.8333, 0.6667, 0.194], ["Ga", 0.8333, 0.1667, 0.194], ["N", 0.1667, 0.6667, 0.206], ["N", 0.3333, 1.0, 0.206], ["N", 0.1667, 0.1667, 0.206], ["N", 0.3333, 0.5, 0.206], ["N", 0.5, 0.8333, 0.206], ["N", 0.5, 0.3333, 0.206], ["N", 0.6667, 0.6667, 0.206], ["N", 0.8333, 1.0, 0.206], ["N", 0.6667, 0.1667, 0.206], ["N", 0.8333, 0.5, 0.206], ["N", 0.0, 0.8333, 0.206], ["N", 1.0, 0.3333, 0.206], ["H", 0.3333, 1.0, 0.225], ["H", 0.1667, 0.1667, 0.225], ["H", 0.3333, 0.5, 0.225], ["H", 0.5, 0.8333, 0.225], ["H", 0.6667, 0.6667, 0.225], ["H", 0.6667, 0.1667, 0.225], ["H", 0.8333, 0.5, 0.225], ["H", 0.0, 0.8333, 0.225], ["H", 1.0, 0.3333, 0.225], ["Ba", 0.3506, 0.925, 0.7115], ["Al", 0.6301, 0.1118, 0.68], ["Al", 0.5233, 0.8218, 0.7956], ["O", 0.0007, 0.5063, 0.9665], ["O", 0.8202, 0.1182, 0.9649], ["Al", 0.1915, 0.5067, 0.5723], ["Ba", 0.3108, 0.4182, 0.7984], ["O", 0.0516, 0.686, 0.8446], ["Al", 0.8365, 0.8761, 0.5712], ["N", 0.6021, 0.5029, 0.7961], ["O", 0.3563, 0.6587, 0.5598], ["O", 0.4151, 0.6618, 0.7798], ["O", 0.5359, 0.9197, 0.6749], ["O", 0.6818, 0.6578, 0.6457], ["Ba", 0.2363, 0.6349, 0.7494], ["O", 0.9603, 0.7973, 0.8843], ["O", 0.4993, 0.8181, 0.6057], ["N", 0.1716, 0.3379, 0.5608], ["O", 0.8703, 0.9617, 0.6008], ["O", 0.6392, 0.1421, 0.7126], ["O", 0.4882, 0.0621, 0.9642], ["Ba", 0.8782, 0.9177, 0.8039], ["O", 0.7227, 0.541, 0.6896], ["O", 0.4853, 0.6228, 0.6849], ["O", 0.488, 0.3314, 0.6193], ["Ba", 0.477, 0.2536, 0.9407], ["O", 0.6928, 0.3128, 0.5588], ["Ba", 0.9657, 0.4689, 0.6883], ["O", 0.6275, 0.9715, 0.776], ["Ba", 0.1498, 0.8702, 0.5783], ["O", 0.062, 0.9578, 0.8372], ["Al", 0.0142, 0.092, 0.6172], ["Ba", 0.0348, 0.1724, 0.6848], ["N", 0.6767, 0.8711, 0.5596], ["Ba", 0.9813, 0.7925, 0.6534], ["N", 0.9387, 0.6045, 0.7903], ["Ba", 0.0331, 0.3171, 0.9485], ["Al", 0.2023, 0.2996, 0.7421], ["O", 0.8122, 0.7588, 0.765], ["Al", 0.1537, 0.6502, 0.9518], ["Ba", 0.8435, 0.5988, 0.9444], ["Ba", 0.6806, 0.6564, 0.8838], ["O", 0.4362, 0.7842, 0.8957], ["O", 0.9969, 0.0316, 0.5573], ["Al", 0.668, 0.6578, 0.6791], ["N", 0.7469, 0.836, 0.6935], ["Al", 0.294, 0.5152, 0.6866], ["N", 0.4295, 0.9009, 0.8112], ["N", 0.3197, 0.6599, 0.9609], ["O", 0.0089, 0.0278, 0.6467], ["Al", 0.7795, 0.5937, 0.7774], ["Ba", 0.5569, 0.9208, 0.9392], ["O", 0.335, 0.9151, 0.7602], ["Al", 0.9747, 0.7932, 0.8516], ["Al", 0.6277, 0.6169, 0.8233], ["Al", 0.8494, 0.9791, 0.9531], ["N", 0.8041, 0.201, 0.6659], ["Al", 0.5653, 0.8057, 0.6953], ["Ba", 0.4619, 0.535, 0.6137], ["Ba", 0.902, 0.4729, 0.8803], ["O", 0.8396, 0.9938, 0.9205], ["O", 0.984, 0.4592, 0.6388], ["N", 0.1116, 0.5809, 0.9181], ["O", 0.2158, 0.5215, 0.6053], ["N", 0.3299, 0.3278, 0.9743], ["Al", 0.133, 0.9585, 0.9504], ["Al", 0.5337, 0.3508, 0.7733], ["Al", 0.8928, 0.5708, 0.8243], ["O", 0.7454, 0.251, 0.6114], ["O", 0.1685, 0.143, 0.6019], ["Ba", 0.0343, 0.0435, 0.8937], ["O", 0.2118, 0.033, 0.922], ["Ba", 0.8502, 0.513, 0.5876], ["O", 0.0611, 0.1297, 0.7323], ["Ba", 0.5465, 0.315, 0.7164], ["O", 0.7046, 0.4756, 0.9041], ["Ba", 0.7107, 0.9125, 0.6399], ["O", 0.501, 0.8079, 0.7245], ["N", 0.8577, 0.7247, 0.5635], ["O", 0.6732, 0.4005, 0.9676], ["O", 0.5098, 0.1679, 0.671], ["O", 0.1302, 0.8971, 0.6888], ["N", 0.8149, 0.3843, 0.8319], ["Ba", 0.2165, 0.8209, 0.8984], ["Ba", 0.3446, 0.5672, 0.9209], ["Ba", 0.7519, 0.0355, 0.7361], ["N", 0.1353, 0.8053, 0.9606], ["Ba", 0.8576, 0.1936, 0.5737], ["O", 0.2418, 0.4012, 0.7129], ["Al", 0.1232, 0.4189, 0.631], ["O", 0.6264, 0.7797, 0.8155], ["N", 0.0172, 0.009, 0.964], ["Ba", 0.9692, 0.8687, 0.725], ["Ba", 0.2922, 0.1279, 0.6456], ["O", 0.9898, 0.2414, 0.6202], ["N", 0.0406, 0.5201, 0.5616], ["Ba", 0.3147, 0.7598, 0.6405], ["O", 0.4603, 0.9475, 0.5587], ["Al", 0.5043, 0.8259, 0.5729], ["Al", 0.8588, 0.2719, 0.6354], ["Ba", 0.5593, 0.6249, 0.7454], ["Ba", 0.6733, 0.398, 0.6476], ["N", 0.805, 0.677, 0.8362], ["Al", 0.4818, 0.0153, 0.7812], ["N", 0.5487, 0.2021, 0.784], ["O", 0.6933, 0.4597, 0.7531], ["Ba", 0.5628, 0.2566, 0.832], ["O", 0.1304, 0.3754, 0.7635], ["N", 0.2951, 0.125, 0.5581], ["O", 0.1969, 0.8788, 0.6237], ["N", 0.225, 0.4201, 0.657], ["N", 0.378, 0.3381, 0.7555], ["O", 0.6981, 0.8258, 0.9638], ["Al", 0.1754, 0.1789, 0.5698], ["Ba", 0.4973, 0.1576, 0.5888], ["Ba", 0.4205, 0.7421, 0.8498], ["Ba", 0.8469, 0.3355, 0.7855], ["Ba", 0.1808, 0.8519, 0.8032], ["O", 0.493, 0.5508, 0.8461], ["O", 0.2227, 0.629, 0.692]]}, "structure_after_r2scan": {"lattice_angstrom": [[9.567, 5.524, 0.0], [-9.567, 5.524, 0.0], [0.0, 0.0, 53.538]], "sites_fractional": [["Ga", 0.0035, 0.5075, 0.5287], ["Ga", 0.1704, 0.8372, 0.516], ["Ga", 0.0069, 0.0104, 0.524], ["Ga", 0.168, 0.3361, 0.5264], ["Ga", 0.3389, 0.6701, 0.5253], ["Ga", 0.3305, 0.1652, 0.5265], ["Ga", 0.5022, 0.502, 0.5186], ["Ga", 0.6667, 0.8388, 0.5266], ["Ga", 0.496, 0.9941, 0.5259], ["Ga", 0.6741, 0.3381, 0.5263], ["Ga", 0.8391, 0.68, 0.5297], ["Ga", 0.8335, 0.1661, 0.5147], ["N", 0.1716, 0.6686, 0.5123], ["N", 0.3393, 0.0044, 0.5113], ["N", 0.1698, 0.1741, 0.5115], ["N", 0.3341, 0.5026, 0.5121], ["N", 0.501, 0.8336, 0.512], ["N", 0.5033, 0.3335, 0.5132], ["N", 0.67, 0.6719, 0.5132], ["N", 0.8352, 0.9986, 0.511], ["N", 0.6627, 0.1642, 0.5125], ["N", 0.8385, 0.5103, 0.5143], ["N", 0.0034, 0.8406, 0.5121], ["N", 0.0006, 0.3383, 0.5124], ["Ga", 0.1672, 0.6643, 0.4755], ["Ga", 0.3364, 0.003, 0.475], ["Ga", 0.1673, 0.168, 0.476], ["Ga", 0.332, 0.5001, 0.4755], ["Ga", 0.5002, 0.8333, 0.4761], ["Ga", 0.5003, 0.3317, 0.476], ["Ga", 0.6694, 0.6692, 0.4762], ["Ga", 0.8333, 0.9968, 0.4747], ["Ga", 0.6628, 0.1662, 0.4753], ["Ga", 0.8349, 0.5027, 0.4776], ["Ga", 0.9976, 0.8336, 0.4754], ["Ga", 0.0037, 0.3375, 0.4755], ["N", 0.0, 0.5, 0.4636], ["N", 0.1667, 0.8333, 0.4636], ["N", 0.0, 0.0, 0.4636], ["N", 0.1667, 0.3333, 0.4636], ["N", 0.3333, 0.6667, 0.4636], ["N", 0.3333, 0.1667, 0.4636], ["N", 0.5, 0.5, 0.4636], ["N", 0.6667, 0.8333, 0.4636], ["N", 0.5, 0.0, 0.4636], ["N", 0.6667, 0.3333, 0.4636], ["N", 0.8333, 0.6667, 0.4636], ["N", 0.8333, 0.1667, 0.4636], ["Ga", 0.0, 0.5, 0.427], ["Ga", 0.1667, 0.8333, 0.427], ["Ga", 0.0, 0.0, 0.427], ["Ga", 0.1667, 0.3333, 0.427], ["Ga", 0.3333, 0.6667, 0.427], ["Ga", 0.3333, 0.1667, 0.427], ["Ga", 0.5, 0.5, 0.427], ["Ga", 0.6667, 0.8333, 0.427], ["Ga", 0.5, 0.0, 0.427], ["Ga", 0.6667, 0.3333, 0.427], ["Ga", 0.8333, 0.6667, 0.427], ["Ga", 0.8333, 0.1667, 0.427], ["N", 0.1667, 0.6667, 0.4151], ["N", 0.3333, 1.0, 0.4151], ["N", 0.1667, 0.1667, 0.4151], ["N", 0.3333, 0.5, 0.4151], ["N", 0.5, 0.8333, 0.4151], ["N", 0.5, 0.3333, 0.4151], ["N", 0.6667, 0.6667, 0.4151], ["N", 0.8333, 1.0, 0.4151], ["N", 0.6667, 0.1667, 0.4151], ["N", 0.8333, 0.5, 0.4151], ["N", 0.0, 0.8333, 0.4151], ["N", 1.0, 0.3333, 0.4151], ["Ga", 0.1667, 0.6667, 0.3785], ["Ga", 0.3333, 1.0, 0.3785], ["Ga", 0.1667, 0.1667, 0.3785], ["Ga", 0.3333, 0.5, 0.3785], ["Ga", 0.5, 0.8333, 0.3785], ["Ga", 0.5, 0.3333, 0.3785], ["Ga", 0.6667, 0.6667, 0.3785], ["Ga", 0.8333, 1.0, 0.3785], ["Ga", 0.6667, 0.1667, 0.3785], ["Ga", 0.8333, 0.5, 0.3785], ["Ga", 0.0, 0.8333, 0.3785], ["Ga", 1.0, 0.3333, 0.3785], ["N", 0.0, 0.5, 0.3666], ["N", 0.1667, 0.8333, 0.3666], ["N", 0.0, 0.0, 0.3666], ["N", 0.1667, 0.3333, 0.3666], ["N", 0.3333, 0.6667, 0.3666], ["N", 0.3333, 0.1667, 0.3666], ["N", 0.5, 0.5, 0.3666], ["N", 0.6667, 0.8333, 0.3666], ["N", 0.5, 0.0, 0.3666], ["N", 0.6667, 0.3333, 0.3666], ["N", 0.8333, 0.6667, 0.3666], ["N", 0.8333, 0.1667, 0.3666], ["Ga", 0.0, 0.5, 0.33], ["Ga", 0.1667, 0.8333, 0.33], ["Ga", 0.0, 0.0, 0.33], ["Ga", 0.1667, 0.3333, 0.33], ["Ga", 0.3333, 0.6667, 0.33], ["Ga", 0.3333, 0.1667, 0.33], ["Ga", 0.5, 0.5, 0.33], ["Ga", 0.6667, 0.8333, 0.33], ["Ga", 0.5, 0.0, 0.33], ["Ga", 0.6667, 0.3333, 0.33], ["Ga", 0.8333, 0.6667, 0.33], ["Ga", 0.8333, 0.1667, 0.33], ["N", 0.1667, 0.6667, 0.3181], ["N", 0.3333, 1.0, 0.3181], ["N", 0.1667, 0.1667, 0.3181], ["N", 0.3333, 0.5, 0.3181], ["N", 0.5, 0.8333, 0.3181], ["N", 0.5, 0.3333, 0.3181], ["N", 0.6667, 0.6667, 0.3181], ["N", 0.8333, 1.0, 0.3181], ["N", 0.6667, 0.1667, 0.3181], ["N", 0.8333, 0.5, 0.3181], ["N", 0.0, 0.8333, 0.3181], ["N", 1.0, 0.3333, 0.3181], ["H", 0.3333, 1.0, 0.299], ["H", 0.1667, 0.1667, 0.299], ["H", 0.3333, 0.5, 0.299], ["H", 0.5, 0.8333, 0.299], ["H", 0.6667, 0.6667, 0.299], ["H", 0.6667, 0.1667, 0.299], ["H", 0.8333, 0.5, 0.299], ["H", 0.0, 0.8333, 0.299], ["H", 1.0, 0.3333, 0.299], ["Ga", 0.0033, 0.5005, 0.0013], ["Ga", 0.1616, 0.8286, 0.9971], ["Ga", 0.9998, 0.9987, 0.9996], ["Ga", 0.1903, 0.3331, 0.0002], ["Ga", 0.3333, 0.6686, 0.9964], ["Ga", 0.3294, 0.18, 0.0001], ["Ga", 0.479, 0.4749, 0.9981], ["Ga", 0.6646, 0.8289, 0.9984], ["Ga", 0.496, 0.0132, 0.9972], ["Ga", 0.6671, 0.3393, 0.9996], ["Ga", 0.8287, 0.6627, 0.0077], ["Ga", 0.8281, 0.1572, 0.0003], ["N", 0.1688, 0.6697, 0.0118], ["N", 0.3246, 0.0026, 0.0101], ["N", 0.1591, 0.1594, 0.0142], ["N", 0.3368, 0.5099, 0.0129], ["N", 0.5012, 0.8411, 0.0091], ["N", 0.5016, 0.3296, 0.014], ["N", 0.655, 0.6553, 0.0102], ["N", 0.83, 0.9922, 0.0123], ["N", 0.6689, 0.1719, 0.0112], ["N", 0.8366, 0.4992, 0.0134], ["N", 0.9976, 0.8307, 0.0122], ["N", 0.0062, 0.3287, 0.0094], ["Ga", 0.1685, 0.6683, 0.0478], ["Ga", 0.3321, 0.0008, 0.0471], ["Ga", 0.1661, 0.1659, 0.0494], ["Ga", 0.3338, 0.5023, 0.0484], ["Ga", 0.4992, 0.8345, 0.0466], ["Ga", 0.5, 0.3329, 0.0491], ["Ga", 0.6615, 0.6649, 0.0483], ["Ga", 0.8332, 0.9987, 0.0483], ["Ga", 0.666, 0.1669, 0.0478], ["Ga", 0.8334, 0.4976, 0.0496], ["Ga", 0.003, 0.8358, 0.0488], ["Ga", 0.0017, 0.3319, 0.0474], ["N", 0.0, 0.5, 0.0605], ["N", 0.1667, 0.8333, 0.0605], ["N", 0.0, 0.0, 0.0605], ["N", 0.1667, 0.3333, 0.0605], ["N", 0.3333, 0.6667, 0.0605], ["N", 0.3333, 0.1667, 0.0605], ["N", 0.5, 0.5, 0.0605], ["N", 0.6667, 0.8333, 0.0605], ["N", 0.5, 0.0, 0.0605], ["N", 0.6667, 0.3333, 0.0605], ["N", 0.8333, 0.6667, 0.0605], ["N", 0.8333, 0.1667, 0.0605], ["Ga", 0.0, 0.5, 0.097], ["Ga", 0.1667, 0.8333, 0.097], ["Ga", 0.0, 0.0, 0.097], ["Ga", 0.1667, 0.3333, 0.097], ["Ga", 0.3333, 0.6667, 0.097], ["Ga", 0.3333, 0.1667, 0.097], ["Ga", 0.5, 0.5, 0.097], ["Ga", 0.6667, 0.8333, 0.097], ["Ga", 0.5, 0.0, 0.097], ["Ga", 0.6667, 0.3333, 0.097], ["Ga", 0.8333, 0.6667, 0.097], ["Ga", 0.8333, 0.1667, 0.097], ["N", 0.1667, 0.6667, 0.109], ["N", 0.3333, 1.0, 0.109], ["N", 0.1667, 0.1667, 0.109], ["N", 0.3333, 0.5, 0.109], ["N", 0.5, 0.8333, 0.109], ["N", 0.5, 0.3333, 0.109], ["N", 0.6667, 0.6667, 0.109], ["N", 0.8333, 1.0, 0.109], ["N", 0.6667, 0.1667, 0.109], ["N", 0.8333, 0.5, 0.109], ["N", 0.0, 0.8333, 0.109], ["N", 1.0, 0.3333, 0.109], ["Ga", 0.1667, 0.6667, 0.1455], ["Ga", 0.3333, 1.0, 0.1455], ["Ga", 0.1667, 0.1667, 0.1455], ["Ga", 0.3333, 0.5, 0.1455], ["Ga", 0.5, 0.8333, 0.1455], ["Ga", 0.5, 0.3333, 0.1455], ["Ga", 0.6667, 0.6667, 0.1455], ["Ga", 0.8333, 1.0, 0.1455], ["Ga", 0.6667, 0.1667, 0.1455], ["Ga", 0.8333, 0.5, 0.1455], ["Ga", 0.0, 0.8333, 0.1455], ["Ga", 1.0, 0.3333, 0.1455], ["N", 0.0, 0.5, 0.1575], ["N", 0.1667, 0.8333, 0.1575], ["N", 0.0, 0.0, 0.1575], ["N", 0.1667, 0.3333, 0.1575], ["N", 0.3333, 0.6667, 0.1575], ["N", 0.3333, 0.1667, 0.1575], ["N", 0.5, 0.5, 0.1575], ["N", 0.6667, 0.8333, 0.1575], ["N", 0.5, 0.0, 0.1575], ["N", 0.6667, 0.3333, 0.1575], ["N", 0.8333, 0.6667, 0.1575], ["N", 0.8333, 0.1667, 0.1575], ["Ga", 0.0, 0.5, 0.194], ["Ga", 0.1667, 0.8333, 0.194], ["Ga", 0.0, 0.0, 0.194], ["Ga", 0.1667, 0.3333, 0.194], ["Ga", 0.3333, 0.6667, 0.194], ["Ga", 0.3333, 0.1667, 0.194], ["Ga", 0.5, 0.5, 0.194], ["Ga", 0.6667, 0.8333, 0.194], ["Ga", 0.5, 0.0, 0.194], ["Ga", 0.6667, 0.3333, 0.194], ["Ga", 0.8333, 0.6667, 0.194], ["Ga", 0.8333, 0.1667, 0.194], ["N", 0.1667, 0.6667, 0.206], ["N", 0.3333, 1.0, 0.206], ["N", 0.1667, 0.1667, 0.206], ["N", 0.3333, 0.5, 0.206], ["N", 0.5, 0.8333, 0.206], ["N", 0.5, 0.3333, 0.206], ["N", 0.6667, 0.6667, 0.206], ["N", 0.8333, 1.0, 0.206], ["N", 0.6667, 0.1667, 0.206], ["N", 0.8333, 0.5, 0.206], ["N", 0.0, 0.8333, 0.206], ["N", 1.0, 0.3333, 0.206], ["H", 0.3333, 1.0, 0.225], ["H", 0.1667, 0.1667, 0.225], ["H", 0.3333, 0.5, 0.225], ["H", 0.5, 0.8333, 0.225], ["H", 0.6667, 0.6667, 0.225], ["H", 0.6667, 0.1667, 0.225], ["H", 0.8333, 0.5, 0.225], ["H", 0.0, 0.8333, 0.225], ["H", 1.0, 0.3333, 0.225], ["Ba", 0.3375, 0.9127, 0.7155], ["Al", 0.6114, 0.1027, 0.6815], ["Al", 0.4947, 0.7896, 0.7985], ["O", 0.9948, 0.506, 0.967], ["O", 0.8176, 0.121, 0.9662], ["Al", 0.1901, 0.5103, 0.5734], ["Ba", 0.2898, 0.3864, 0.7988], ["O", 0.0289, 0.6717, 0.8483], ["Al", 0.8384, 0.8822, 0.5723], ["N", 0.5831, 0.4765, 0.7984], ["O", 0.3539, 0.6627, 0.5606], ["O", 0.3955, 0.6331, 0.7814], ["O", 0.5174, 0.9103, 0.6767], ["O", 0.6845, 0.661, 0.6478], ["Ba", 0.2211, 0.6118, 0.751], ["O", 0.9261, 0.7711, 0.8883], ["O", 0.4923, 0.8261, 0.6068], ["N", 0.1713, 0.3424, 0.5614], ["O", 0.8696, 0.9572, 0.603], ["O", 0.6183, 0.124, 0.7145], ["O", 0.4898, 0.0606, 0.9645], ["Ba", 0.8403, 0.8935, 0.807], ["O", 0.7146, 0.5459, 0.6934], ["O", 0.4822, 0.6208, 0.6859], ["O", 0.4889, 0.3341, 0.6215], ["Ba", 0.474, 0.252, 0.9398], ["O", 0.6914, 0.3202, 0.5594], ["Ba", 0.9804, 0.5359, 0.691], ["O", 0.6083, 0.9446, 0.7809], ["Ba", 0.1595, 0.8689, 0.5784], ["O", 0.0196, 0.9376, 0.8428], ["Al", 0.0095, 0.0954, 0.619], ["Ba", 0.009, 0.181, 0.6869], ["N", 0.6759, 0.8735, 0.5609], ["Ba", 0.9677, 0.7987, 0.6513], ["N", 0.9206, 0.5864, 0.794], ["Ba", 0.023, 0.3141, 0.9475], ["Al", 0.1995, 0.2787, 0.7417], ["O", 0.7905, 0.7367, 0.7677], ["Al", 0.1472, 0.6491, 0.952], ["Ba", 0.8367, 0.5982, 0.944], ["Ba", 0.6454, 0.623, 0.885], ["O", 0.4233, 0.7693, 0.8958], ["O", 0.995, 0.0388, 0.5583], ["Al", 0.665, 0.6623, 0.681], ["N", 0.7376, 0.8394, 0.6954], ["Al", 0.2931, 0.5047, 0.6877], ["N", 0.395, 0.8626, 0.8141], ["N", 0.3122, 0.6563, 0.9614], ["O", 0.0102, 0.0394, 0.6493], ["Al", 0.7619, 0.5721, 0.78], ["Ba", 0.5491, 0.9161, 0.9383], ["O", 0.3196, 0.8943, 0.7635], ["Al", 0.941, 0.7682, 0.8553], ["Al", 0.5994, 0.5839, 0.8257], ["Al", 0.8467, 0.985, 0.9532], ["N", 0.7794, 0.1893, 0.6658], ["Al", 0.5528, 0.8007, 0.697], ["Ba", 0.4503, 0.5327, 0.6192], ["Ba", 0.877, 0.4516, 0.8831], ["O", 0.8408, 0.0176, 0.9213], ["O", 0.9848, 0.4618, 0.6422], ["N", 0.1022, 0.5755, 0.9187], ["O", 0.2072, 0.5209, 0.6065], ["N", 0.3285, 0.3278, 0.9748], ["Al", 0.1247, 0.954, 0.9495], ["Al", 0.5196, 0.3237, 0.7757], ["Al", 0.8742, 0.551, 0.8275], ["O", 0.7497, 0.2692, 0.6121], ["O", 0.164, 0.1546, 0.6033], ["Ba", 0.0172, 0.0311, 0.8918], ["O", 0.2007, 0.0238, 0.9208], ["Ba", 0.8437, 0.5205, 0.5887], ["O", 0.0584, 0.1134, 0.7306], ["Ba", 0.5385, 0.3097, 0.7176], ["O", 0.6716, 0.4445, 0.9076], ["Ba", 0.6991, 0.9172, 0.6412], ["O", 0.4921, 0.7985, 0.727], ["N", 0.8658, 0.7354, 0.5633], ["O", 0.6652, 0.4059, 0.9685], ["O", 0.493, 0.163, 0.6733], ["O", 0.0852, 0.8075, 0.6915], ["N", 0.8016, 0.3661, 0.8363], ["Ba", 0.1987, 0.8085, 0.8966], ["Ba", 0.3298, 0.5583, 0.9216], ["Ba", 0.7274, 0.0177, 0.7396], ["N", 0.1296, 0.804, 0.9612], ["Ba", 0.864, 0.209, 0.5748], ["O", 0.2546, 0.3871, 0.7132], ["Al", 0.1197, 0.4194, 0.6328], ["O", 0.5916, 0.7438, 0.8195], ["N", 0.0128, 0.0075, 0.9641], ["Ba", 0.9417, 0.8484, 0.7256], ["Ba", 0.2897, 0.1438, 0.6465], ["O", 0.9815, 0.2422, 0.6223], ["N", 0.0375, 0.522, 0.5627], ["Ba", 0.3038, 0.7609, 0.6426], ["O", 0.4591, 0.951, 0.5594], ["Al", 0.5027, 0.8294, 0.574], ["Al", 0.8531, 0.2771, 0.6371], ["Ba", 0.5412, 0.6014, 0.7467], ["Ba", 0.6694, 0.396, 0.6514], ["N", 0.7743, 0.6451, 0.8401], ["Al", 0.4622, 0.9899, 0.7855], ["N", 0.5329, 0.1777, 0.7891], ["O", 0.682, 0.4336, 0.7565], ["Ba", 0.5443, 0.2493, 0.8352], ["O", 0.1237, 0.3528, 0.7627], ["N", 0.2949, 0.1296, 0.5597], ["O", 0.1915, 0.8843, 0.6239], ["N", 0.2327, 0.421, 0.6569], ["N", 0.3674, 0.3093, 0.7571], ["O", 0.6955, 0.8299, 0.9638], ["Al", 0.174, 0.1832, 0.571], ["Ba", 0.4995, 0.1639, 0.5902], ["Ba", 0.3722, 0.6926, 0.8509], ["Ba", 0.8246, 0.3143, 0.7888], ["Ba", 0.1543, 0.8348, 0.8044], ["O", 0.4619, 0.5047, 0.8481], ["O", 0.2252, 0.6165, 0.6963]]}, "definitions": "The barrier for holes is the channel's valence edge less the insulator's, and that for electrons is the insulator's conduction edge less the channel's. By our own rule, the glass's valence edge passes over one filled level for every 20 anions, which in oxides usually puts it 0.2 to 0.7 eV under the highest, and with nitrogen can put it further. Its conduction edge passes over up to as many empty levels that are spread over fewer than ten atoms.", "run_times": ["r²SCAN and HSE06 on the channel's crystal (4 atoms): 11 s on 16 vCPUs (Intel Xeon).", "melt, quench and vibrations of the glass with PET-MAD, 6 runs (102 atoms): 1,482 to 1,594 s each on 4 vCPUs (AMD EPYC).", "r²SCAN relaxation of the glass in the DFT code, 6 runs (102 atoms): 341 to 949 s each on 16 vCPUs (Intel Xeon).", "levels of the glass in the DFT code, once with HSE06 and twice with dielectric-dependent PBE0, 6 runs (102 atoms): 366 to 526 s each on 16 vCPUs (Intel Xeon).", "melt and quench of the insulator on the channel with PET-MAD, 10 runs (288 atoms): 949 to 1,962 s each on 16 vCPUs (AMD EPYC, Intel Xeon).", "r²SCAN relaxation of the stack in the DFT code, 10 runs (378 atoms): 636 to 1,596 s each on 16 vCPUs (Intel Xeon)."]}